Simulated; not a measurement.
{"step": "MoCl5* → MoCl4* + Cl*", "face": "tetragonal MoSi₂(112)", "about": "Part of a network of reactions for the thermal atomic layer deposition of MoSi2 on itself. The slab was cut from the crystal at rev-vdW-DF2's lattice (a = 3.215, c = 7.867 Å), and is 8.3 Å thick, with its lowest 57% of atoms held and Si outermost. In rev-vdW-DF2 it had the lowest surface energy of 19 endings of 9 low-index faces that aren't polar, each in its smallest cell, at chemical potentials midway between those of the film's equilibria with its two neighbouring solids. In rev-vdW-DF2's tests of this slab with Cl, CO and an adatom, a finer k-mesh than the energies' moved an energy of adsorption by up to 0.02 eV (1.8%), a wider cell (where the site was the same) by 0.03 eV (2.3%), and more held layers by 0.09 eV (7.4%), where the percentages are of those energies' mean size. Its outer atoms shift off their symmetric places, in patterns that lie within 0.02 eV a cell of one another. The film is taken to be this form of the crystal, though it may grow in another, or be amorphous.", "method": "Plane-wave PAW DFT in our DFT code. rev-vdW-DF2 made the structures and vibrations, from starts that learned potentials proposed, and r²SCAN+rVV10, optB88-vdW and RPBE are single points on those structures. optB88-vdW is close kin to rev-vdW-DF2, so their agreement shows little, and RPBE has no dispersion, so it binds large fragments too weakly. A star marks what is adsorbed. Each fragment is alone in its cell on a clean face, where a film that grows is crowded and rough. Energies are electronic, with no zero-point energy unless they say so. The slab is Mo24Si60, with its lowest 48 atoms held, in a cell of 1.24 nm² by 25 Å, with a dipole correction. Its k-mesh is 2×2 shifted for structures and 3×3 for energies, which are extrapolated from a Gaussian smearing of 0.2 eV. Each energy had a search for lower electronic states. rev-vdW-DF2's also tested for a magnet, and the other methods have spin only where it found one. Wavenumbers are with the slab held still, so by the reduced mass the stretch of a bond to one of its atoms is too low, by up to about half where that atom is much the lighter. Reactants and products are each at their lowest found, and apart, from runs that aren't among those timed here. For a metal complex that any cycle doses, a whole silane, H2, O2, O3 and N2O, that is only among the forms in which it lands from the gas. Free molecules and solids were relaxed in rev-vdW-DF2 too, in cells and meshes of their own, and each method has one cutoff for them and the slab. Atoms count as bonded within 1.22 times the sum of their covalent radii plus 0.1 Å, and hollows of different stacking aren't told apart.", "search": "The learned potential PET-MAD began 18 scans and 40 guesses with the bonds half made, and refined the lowest, which it also tried at 24 other places. Another learned potential climbed from 32 copies of the lowest tops. DFT tried 4 of the lowest paths, and a lower one may exist. Moves between sites and conformers are taken to be faster than the step. One calculator jumped between all these structures, which is the likely cause of any warning on its trajectory's energy.", "known_errors": ["Against 15 barriers of small molecules on Ru, Rh, Ir and NiAl, derived from measurements (three are those of functionals that match molecular beams, one of them RPBE), the mean absolute error was 0.41 eV (46% of the mean size) in rev-vdW-DF2, 0.50 (55%) in r²SCAN+rVV10, 0.35 (39%) in optB88-vdW and 0.16 (18%) in RPBE. On average rev-vdW-DF2 put the 7 from the gas 0.56 eV (77%) too low, the 5 splittings on the surface 0.29 eV (31%) too low and the 3 recombinations 0.28 eV (22%) too high. In rev-vdW-DF2, 29 differences between them of over 0.2 eV (0.87 on average) were 58% off, and 86% had the right sign. So rev-vdW-DF2 missed our pass mark (0.2 eV and 25%, with differences under 50% off and 85% right in sign). RPBE met it. Trends between faces are barely tested. No measured case had a halogen, a precursor or a large ligand, or was on Mo or a silicide.", "In all 26 whole reactions that were checked against tabulated enthalpies (of metal halides, carbonyls and RuO₄), all four methods put the way from the gaseous precursor to the film too far uphill, by a mean 1.6 to 1.9 eV a molecule (47% to 57% of the mean size). Their spread doesn't show this error, and how it's shared among the steps is unknown.", "A random 162 steps were searched again on PET-MAD alone, about three times as hard and from another seed. In rev-vdW-DF2 its top was over 0.1 eV lower (about 14% of a typical barrier) in 24, and that much higher in 11. Only 10 of the lower ones were converged saddles that lead to the products, and those were at most 0.5 eV lower.", "As a test of the program alone, VASP made r²SCAN+rVV10 single points on the same structures for 1099 steps of smaller fragments without spin. Its barriers differed from our DFT code's by a mean 0.004 eV (0.6% of their mean size), and by at most 0.03."], "outcome": "The top is a saddle that was converged on DFT's forces, with a negative curvature along its mode. DFT relaxations from its two sides gave the structures before and after it. Those could stop at 0.05 eV/Å, so either may be a shelf and no true minimum.", "top_above_the_reactants_eV": {"rev-vdW-DF2": 0.09, "r²SCAN+rVV10": -0.04, "optB88-vdW": 0.01, "RPBE": -0.14, "range": "0.23 eV, of values near zero (0.13 eV without RPBE)"}, "top_above_the_free_molecule_eV": {"rev-vdW-DF2": -3.4, "r²SCAN+rVV10": -3.79, "optB88-vdW": -3.44, "RPBE": -2.05, "range": "1.74 eV, 55% of their mean size (0.39 eV without RPBE)", "signs": "agree"}, "reaction_energy_eV": {"rev-vdW-DF2": -0.51, "r²SCAN+rVV10": -0.63, "optB88-vdW": -0.58, "RPBE": -0.71, "range": "0.20 eV, 33% of their mean size (0.12 eV without RPBE)", "signs": "agree"}, "rates": {"about": "By transition-state theory, at kT/h over the highest in free energy of the top and the two sides, with no tunnelling, diffusion or count of equivalent paths. Where two fragments meet, a constant is per site, and is to be multiplied by both coverages. The adsorbate's atoms vibrate harmonically on a rigid slab, with imaginary modes and those under 50 cm⁻¹ raised to that, which understates the entropy of what is loosely bound.", "°C": [200, 300, 400], "forward": {"rev-vdW-DF2_zero_point_change_to_the_top_eV": -0.01, "rev-vdW-DF2_prefactor_over_the_top_at_300_°C_per_s": "7.7e+12", "log10_rate_constant_per_s": {"rev-vdW-DF2": [12.0, 12.2, 12.3], "r²SCAN+rVV10": [13.0, 13.1, 13.1], "optB88-vdW": [12.9, 12.9, 13.0], "RPBE": [13.0, 13.1, 13.1], "range": [1.0, 0.9, 0.8], "range_without_RPBE": [1.0, 0.9, 0.8]}}, "backward": {"rev-vdW-DF2_zero_point_change_to_the_top_eV": 0.01, "rev-vdW-DF2_prefactor_over_the_top_at_300_°C_per_s": "7.8e+11", "log10_rate_constant_per_s": {"rev-vdW-DF2": [5.5, 6.6, 7.4], "r²SCAN+rVV10": [5.1, 6.4, 7.3], "optB88-vdW": [5.6, 6.7, 7.4], "RPBE": [4.3, 5.7, 6.7], "range": [1.3, 1.0, 0.7], "range_without_RPBE": [0.5, 0.3, 0.1]}}, "from_the_gas": {"about": "Of an ideal gas that is trapped at every collision, and then either leaves or takes this step, on 15 sites a nm².", "collisions_per_site_and_s_at_10_Pa": [4900.0, 4400.0, 4100.0], "log10_chance_per_collision": {"rev-vdW-DF2": [0.0, 0.0, 0.0], "r²SCAN+rVV10": [0.0, 0.0, 0.0], "optB88-vdW": [0.0, 0.0, 0.0], "RPBE": [0.0, 0.0, 0.0], "range": [0.0, 0.0, 0.0], "range_without_RPBE": [0.0, 0.0, 0.0]}}}, "in_rev-vdW-DF2": {"apart": {"MoCl5*": "Mo to 2 Mo and 2 Si; Cl to 1 Si (×4)", "MoCl4*": "Mo to 1 Mo and 2 Si; Cl to 1 Si (×3)", "Cl*": "Cl to 1 Si"}, "along_the_path": {"before": {"eV_against_the_top_on_the_structures_mesh": -0.06, "parting_Mo1–Cl2_Å": 2.64, "bonded": "Mo to 1 Mo and 2 Si; Cl to 1 Si (×4)"}, "top": {"eV_against_the_top_on_the_structures_mesh": 0.0, "parting_Mo1–Cl2_Å": 3.25, "bonded": "Mo to 1 Mo and 2 Si; Cl to 1 Si (×4)"}, "after": {"eV_against_the_top_on_the_structures_mesh": -0.1, "parting_Mo1–Cl2_Å": 4.36, "bonded": "Mo to 1 Mo and 2 Si; Cl to 1 Si (×4)"}}, "at_the_top": {"bonds_to_the_slab_Å": {"Mo1–Si(s)": [2.45, 2.64], "Mo1–Mo(s)": [3.28], "Cl2–Si(s)": [2.15], "Cl4–Si(s)": [2.3], "Cl5–Si(s)": [2.19], "Cl6–Si(s)": [2.38]}, "own_bonds_Å": {"Mo1–Cl3": 2.36, "Mo1–Cl4": 2.43, "Mo1–Cl5": 2.64, "Mo1–Cl6": 2.52}, "bader_charge_e": -1.87, "bader_charges_e": {"Mo1": 1.12, "Cl2": -0.7, "Cl3": -0.5, "Cl4": -0.57, "Cl5": -0.66, "Cl6": -0.56}, "work_function_eV": {"clean": 4.58, "with_it": 5.55}, "d_band_centre_of_the_bonded_atoms_when_clean_eV": -0.28, "moment_of_the_cell_μB": 1.11, "largest_move_of_a_slab_atom_Å": 0.33, "wavenumbers_cm-1": "49i 59 65 69 85 88 101 124 134 152 175 185 195 234 274 293 309 341", "structure_Å": "Mo1 0.00 0.00 1.74; Cl2 -3.22 -0.04 2.15; Cl3 -0.42 -0.05 4.06; Cl4 2.34 -0.18 2.38; Cl5 -0.63 -2.53 2.15; Cl6 -0.33 2.46 2.15; Mo(s) 0.45 -1.42 -1.18; Si(s) -0.51 0.89 -0.48; Si(s) 2.08 0.20 0.13; Si(s) -3.89 0.00 0.11; Si(s) -0.88 -3.13 0.05; Si(s) -1.04 3.35 0.05"}}, "notes": ["In r²SCAN+rVV10, RPBE the top lies below the reactants or the products, so the barrier is only the rise to the higher of those."], "run_times": ["a search for a fragment's poses with the learned potential PET-MAD (90 atoms): 1,091 s on 16 vCPUs (AMD EPYC).", "a search for a step's saddles with the learned potential PET-MAD (90 atoms): 1,444 s on 16 vCPUs (AMD EPYC).", "rev-vdW-DF2 search for a saddle and its ends in our DFT code, with the learned potential PET-MAD choosing the steps, 2 runs (90 atoms): 258 to 1,128 s each on 16 vCPUs (AMD EPYC).", "rev-vdW-DF2 relaxation of a slab in our DFT code (84 atoms): 23 s on 16 vCPUs (AMD EPYC).", "rev-vdW-DF2 single point on a slab in our DFT code, with a search for lower electronic states, 3 runs (84 to 90 atoms): 16 to 224 s each on 16 vCPUs (AMD EPYC).", "r²SCAN+rVV10 single point on a slab in our DFT code, with a search for lower electronic states, 2 runs (84 to 90 atoms): 92 to 338 s each on 16 vCPUs (AMD EPYC).", "optB88-vdW single point on a slab in our DFT code, with a search for lower electronic states, 2 runs (84 to 90 atoms): 29 to 202 s each on 16 vCPUs (AMD EPYC).", "RPBE single point on a slab in our DFT code, with a search for lower electronic states, 2 runs (84 to 90 atoms): 41 to 188 s each on 16 vCPUs (AMD EPYC).", "searches for saddles and their ends with a learned potential, and not DFT (90 atoms): 32 s on one shared H100.", "rev-vdW-DF2 force constants of an adsorbate by finite differences in our DFT code (90 atoms): 996 s on 16 vCPUs (AMD EPYC)."]}